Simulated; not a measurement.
{"step": "SiFI2* → SiFI* + I*", "face": "NiSi₂(111)", "about": "Part of a network of reactions for the thermal atomic layer deposition of NiSi2 on itself. The slab was cut from the crystal at rev-vdW-DF2's lattice (a = 5.437 Å), and is 10.9 Å thick, with its lowest 50% of atoms held and Si outermost. In rev-vdW-DF2 it had the lowest surface energy of 18 endings of 9 low-index faces that aren't polar, each in its smallest cell, at chemical potentials midway between those of the film's equilibria with its two neighbouring solids. In rev-vdW-DF2's tests of this slab with Cl, CO and an adatom, a finer k-mesh than the energies' moved an energy of adsorption by up to 0.02 eV (2.5%), a wider cell (where the site was the same) by 0.009 eV (1.1%), and more held layers by 0.01 eV (1.2%), where the percentages are of those energies' mean size.", "method": "Plane-wave PAW DFT in our DFT code. rev-vdW-DF2 made the structures and vibrations, from starts that learned potentials proposed, and r²SCAN+rVV10, optB88-vdW and RPBE are single points on those structures. optB88-vdW is close kin to rev-vdW-DF2, so their agreement shows little, and RPBE has no dispersion, so it binds large fragments too weakly. A star marks what is adsorbed. Each fragment is alone in its cell on a clean face, where a film that grows is crowded and rough. Energies are electronic, with no zero-point energy unless they say so. The slab is Ni36Si72, with its lowest 54 atoms held, in a cell of 1.15 nm² by 27.5 Å, with a dipole correction. Its k-mesh is 2×2 shifted for structures and 3×3 shifted for energies, which are extrapolated from a Gaussian smearing of 0.2 eV. Each energy had a search for lower electronic states. rev-vdW-DF2's also tested for a magnet, and the other methods have spin only where it found one. Wavenumbers are with the slab held still, so by the reduced mass the stretch of a bond to one of its atoms is too low, by up to about half where that atom is much the lighter. Reactants and products are each at their lowest found, and apart, from runs that aren't among those timed here. Atoms count as bonded within 1.22 times the sum of their covalent radii plus 0.1 Å, and hollows of different stacking aren't told apart.", "search": "The learned potential PET-MAD began 18 scans and 40 guesses with the bonds half made, and refined the lowest, which it also tried at 24 other places. Another learned potential climbed from 32 copies of the lowest tops. DFT tried 3 of the lowest paths, and a lower one may exist. Moves between sites and conformers are taken to be faster than the step. One calculator jumped between all these structures, which is the likely cause of any warning on its trajectory's energy.", "known_errors": ["Against 15 barriers of small molecules on Ru, Rh, Ir and NiAl, derived from measurements (three are those of functionals that match molecular beams, one of them RPBE), the mean absolute error was 0.41 eV (46% of the mean size) in rev-vdW-DF2, 0.50 (55%) in r²SCAN+rVV10, 0.35 (39%) in optB88-vdW and 0.16 (18%) in RPBE. On average rev-vdW-DF2 put the 7 from the gas 0.56 eV (77%) too low, the 5 splittings on the surface 0.29 eV (31%) too low and the 3 recombinations 0.28 eV (22%) too high. In rev-vdW-DF2, 29 differences between them of over 0.2 eV (0.87 on average) were 58% off, and 86% had the right sign. So rev-vdW-DF2 missed our pass mark (0.2 eV and 25%, with differences under 50% off and 85% right in sign). RPBE met it. Trends between faces are barely tested. No measured case had a halogen, a precursor or a large ligand, or was on Mo or a silicide.", "A random 162 steps were searched again on PET-MAD alone, about three times as hard and from another seed. In rev-vdW-DF2 its top was over 0.1 eV lower (about 14% of a typical barrier) in 24, and that much higher in 11. Only 10 of the lower ones were converged saddles that lead to the products, and those were at most 0.5 eV lower.", "As a test of the program alone, VASP made r²SCAN+rVV10 single points on the same structures for 1099 steps of smaller fragments without spin. Its barriers differed from our DFT code's by a mean 0.004 eV (0.6% of their mean size), and by at most 0.03."], "outcome": "The top is a saddle that was converged on DFT's forces, with a negative curvature along its mode. DFT relaxations from its two sides gave the structures before and after it. Those could stop at 0.05 eV/Å, so either may be a shelf and no true minimum.", "top_above_the_reactants_eV": {"rev-vdW-DF2": 0.61, "r²SCAN+rVV10": 0.72, "optB88-vdW": 0.67, "RPBE": 0.74, "range": "0.13 eV, 19% of their mean size (0.11 eV without RPBE)"}, "reaction_energy_eV": {"rev-vdW-DF2": -0.07, "r²SCAN+rVV10": 0.0, "optB88-vdW": -0.04, "RPBE": -0.08, "range": "0.08 eV, of values near zero (0.07 eV without RPBE)", "signs": "too near zero to tell"}, "rates": {"about": "By transition-state theory, at kT/h over the highest in free energy of the top and the two sides, with no tunnelling, diffusion or count of equivalent paths. Where two fragments meet, a constant is per site, and is to be multiplied by both coverages. The adsorbate's atoms vibrate harmonically on a rigid slab, with imaginary modes and those under 50 cm⁻¹ raised to that, which understates the entropy of what is loosely bound.", "°C": [200, 300, 400], "forward": {"rev-vdW-DF2_zero_point_change_to_the_top_eV": -0.02, "rev-vdW-DF2_prefactor_over_the_top_at_300_°C_per_s": "3.3e+12", "log10_rate_constant_per_s": {"rev-vdW-DF2": [6.2, 7.3, 8.1], "r²SCAN+rVV10": [5.0, 6.4, 7.3], "optB88-vdW": [5.6, 6.8, 7.7], "RPBE": [4.8, 6.2, 7.1], "range": [1.4, 1.1, 1.0], "range_without_RPBE": [1.2, 0.9, 0.8]}}, "backward": {"rev-vdW-DF2_zero_point_change_to_the_top_eV": -0.01, "rev-vdW-DF2_prefactor_over_the_top_at_300_°C_per_s": "2.4e+12", "log10_rate_constant_per_s": {"rev-vdW-DF2": [5.2, 6.4, 7.3], "r²SCAN+rVV10": [4.8, 6.1, 7.1], "optB88-vdW": [4.8, 6.2, 7.1], "RPBE": [3.6, 5.2, 6.2], "range": [1.6, 1.2, 1.1], "range_without_RPBE": [0.4, 0.3, 0.2]}}}, "in_rev-vdW-DF2": {"apart": {"SiFI2*": "Si to 1 Si", "SiFI*": "Si to 2 Si", "I*": "I to 1 Si"}, "along_the_path": {"before": {"eV_against_the_top_on_the_structures_mesh": -0.61, "parting_Si2–I3_Å": 2.47, "bonded": "Si to 1 Si"}, "top": {"eV_against_the_top_on_the_structures_mesh": 0.0, "parting_Si2–I3_Å": 2.81, "bonded": "Si to 1 Ni and 1 Si; I to 1 Si"}, "after": {"eV_against_the_top_on_the_structures_mesh": -0.29, "parting_Si2–I3_Å": 3.72, "bonded": "Si to 1 Ni and 1 Si; I to 1 Si"}}, "at_the_top": {"bonds_to_the_slab_Å": {"Si2–Si(s)": [2.34], "Si2–Ni(s)": [2.74], "I3–Si(s)": [2.7]}, "own_bonds_Å": {"F1–Si2": 1.62, "Si2–I3": 2.81, "Si2–I4": 2.49}, "bader_charge_e": -0.25, "bader_charges_e": {"F1": -0.86, "Si2": 1.33, "I3": -0.3, "I4": -0.41}, "work_function_eV": {"clean": 4.74, "with_it": 4.92}, "d_band_centre_of_the_bonded_atoms_when_clean_eV": -2.67, "largest_move_of_a_slab_atom_Å": 0.09, "wavenumbers_cm-1": "50i 18 25 43 60 78 97 159 177 240 365 782", "structure_Å": "F1 0.00 0.00 2.87; Si2 -1.05 -0.77 1.90; I3 0.23 -3.15 2.65; I4 -3.20 -0.94 3.15; Ni(s) -1.22 -1.73 -0.66; Si(s) -1.24 0.59 0.00; Si(s) 0.70 -2.88 0.01"}}, "run_times": ["a search for a fragment's poses with the learned potential PET-MAD (112 atoms): 330 s on 16 vCPUs (AMD EPYC).", "a search for a step's saddles with the learned potential PET-MAD (112 atoms): 1,659 s on 16 vCPUs (AMD EPYC).", "rev-vdW-DF2 search for a saddle and its ends in our DFT code, with the learned potential PET-MAD choosing the steps (112 atoms): 932 s on 16 vCPUs (AMD EPYC).", "rev-vdW-DF2 relaxation of a slab in our DFT code (108 atoms): 33 s on 16 vCPUs (AMD EPYC).", "rev-vdW-DF2 single point on a slab in our DFT code, with a search for lower electronic states, 3 runs (108 to 112 atoms): 26 to 305 s each on 16 vCPUs (AMD EPYC).", "r²SCAN+rVV10 single point on a slab in our DFT code, with a search for lower electronic states, 2 runs (108 to 112 atoms): 128 to 177 s each on 16 vCPUs (AMD EPYC).", "optB88-vdW single point on a slab in our DFT code, with a search for lower electronic states, 2 runs (108 to 112 atoms): 47 to 67 s each on 16 vCPUs (AMD EPYC).", "RPBE single point on a slab in our DFT code, with a search for lower electronic states, 2 runs (108 to 112 atoms): 39 to 45 s each on 16 vCPUs (AMD EPYC).", "searches for saddles and their ends with a learned potential, and not DFT (112 atoms): 11 s on one shared H100.", "rev-vdW-DF2 force constants of an adsorbate by finite differences in our DFT code (112 atoms): 554 s on 16 vCPUs (Intel Xeon)."]}